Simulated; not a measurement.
{"series": "Responses to fields and strains: Fluorite oxides with 2 Al on cation sites and 2 F on anion sites, in a cell of 32 formula units, stress-free", "what_changes": "the host", "about": "These values are gathered from the members' own records, and the series may have further members that aren't given here. A pair of members is compared in the methods that have both. The methods disagree on it if two put it in opposite orders, each by more than any stated margin, and it's otherwise too close to tell if one is within that margin. Signs are counted likewise. A percentage is null where the mean size is within the margin. Agreement between methods doesn't show that they're right.", "quantities": [{"quantity": "the polar phase's mean static permittivity", "methods_and_checks": ["DFT, for one domain at 0 K, from structures that the learned potential PET-MAD proposed. Each functional has its own relaxations. Against measurements, the static permittivity of stress-free cells in r²SCAN+rVV10 had errors of −31 to +145% (8 values) in HfO2 and its alloys and −11 to +27% (6 values) in ZrO2 and its alloys."], "members": [{"member": "Hf0.5Zr0.5O2", "r²SCAN+rVV10": 22.6, "r²SCAN": 23.5, "PBEsol": 23.9, "LDA": 22.4, "HSE06": 22.8}, {"member": "HfO2", "r²SCAN+rVV10": 21.6, "r²SCAN": 22.1, "PBEsol": 23.1, "LDA": 22.0, "HSE06": 21.4}, {"member": "ZrO2", "r²SCAN+rVV10": 25.4, "r²SCAN": 26.1, "PBEsol": 26.7, "LDA": 25.5, "HSE06": 25.1}], "agreement": {"margin": 0.3, "all methods": {"on_each_member's_sign": {"agree": 3, "disagree": 0}, "on_each_pair's_order": {"agree": 3, "disagree": 0}}, "r²SCAN against r²SCAN+rVV10": {"on_each_member's_sign": {"agree": 3, "disagree": 0}, "on_each_pair's_order": {"agree": 3, "disagree": 0}, "mean_difference": 0.7, "mean_absolute_difference_as_percent_of_the_mean_size": 3.0, "mean_absolute_difference_in_changes_between_members_as_percent_of_their_mean_size": 10.5}, "PBEsol against r²SCAN+rVV10": {"on_each_member's_sign": {"agree": 3, "disagree": 0}, "on_each_pair's_order": {"agree": 3, "disagree": 0}, "mean_difference": 1.37, "mean_absolute_difference_as_percent_of_the_mean_size": 5.9, "mean_absolute_difference_in_changes_between_members_as_percent_of_their_mean_size": 5.3}, "LDA against r²SCAN+rVV10": {"on_each_member's_sign": {"agree": 3, "disagree": 0}, "on_each_pair's_order": {"agree": 3, "disagree": 0}, "mean_difference": 0.1, "mean_absolute_difference_as_percent_of_the_mean_size": 1.0, "mean_absolute_difference_in_changes_between_members_as_percent_of_their_mean_size": 15.8}, "HSE06 against r²SCAN+rVV10": {"on_each_member's_sign": {"agree": 3, "disagree": 0}, "on_each_pair's_order": {"agree": 3, "disagree": 0}, "mean_difference": -0.1, "mean_absolute_difference_as_percent_of_the_mean_size": 1.0, "mean_absolute_difference_in_changes_between_members_as_percent_of_their_mean_size": 13.2}}}, {"quantity": "the polar phase's e33, in C/m²", "methods_and_checks": ["DFT, for one domain at 0 K, from structures that the learned potential PET-MAD proposed. Each functional has its own relaxations. Signs are for an axis along the polarisation, as counted from the fluorite structure. This quantity wasn't checked against measurements in HfO2 or ZrO2."], "members": [{"member": "Hf0.5Zr0.5O2", "r²SCAN+rVV10": -1.52, "r²SCAN": -1.44, "PBEsol": -1.43, "LDA": -1.58, "HSE06": -1.44}, {"member": "HfO2", "r²SCAN+rVV10": -1.58, "r²SCAN": -1.44, "PBEsol": -1.55, "LDA": -1.66, "HSE06": -1.46}, {"member": "ZrO2", "r²SCAN+rVV10": -1.76, "r²SCAN": -1.57, "PBEsol": -1.67, "LDA": -1.99, "HSE06": -1.48}], "agreement": {"margin": 0.015, "all methods": {"on_each_member's_sign": {"agree": 3, "disagree": 0}, "on_each_pair's_order": {"agree": 2, "disagree": 0, "too_close_to_tell": 1}}, "r²SCAN against r²SCAN+rVV10": {"on_each_member's_sign": {"agree": 3, "disagree": 0}, "on_each_pair's_order": {"agree": 2, "disagree": 0, "too_close_to_tell": 1}, "mean_difference": 0.137, "mean_absolute_difference_as_percent_of_the_mean_size": 8.4, "mean_absolute_difference_in_changes_between_members_as_percent_of_their_mean_size": 45.8}, "PBEsol against r²SCAN+rVV10": {"on_each_member's_sign": {"agree": 3, "disagree": 0}, "on_each_pair's_order": {"agree": 3, "disagree": 0}, "mean_difference": 0.07, "mean_absolute_difference_as_percent_of_the_mean_size": 4.3, "mean_absolute_difference_in_changes_between_members_as_percent_of_their_mean_size": 25.0}, "LDA against r²SCAN+rVV10": {"on_each_member's_sign": {"agree": 3, "disagree": 0}, "on_each_pair's_order": {"agree": 3, "disagree": 0}, "mean_difference": -0.123, "mean_absolute_difference_as_percent_of_the_mean_size": 7.6, "mean_absolute_difference_in_changes_between_members_as_percent_of_their_mean_size": 70.8}, "HSE06 against r²SCAN+rVV10": {"on_each_member's_sign": {"agree": 3, "disagree": 0}, "on_each_pair's_order": {"agree": 3, "disagree": 0}, "mean_difference": 0.16, "mean_absolute_difference_as_percent_of_the_mean_size": 9.9, "mean_absolute_difference_in_changes_between_members_as_percent_of_their_mean_size": 83.3}}}, {"quantity": "the polar phase's d33 with its plane clamped, in pm/V", "methods_and_checks": ["DFT, for one domain at 0 K, from structures that the learned potential PET-MAD proposed. Each functional has its own relaxations. Signs are for an axis along the polarisation, as counted from the fluorite structure. This quantity wasn't checked against measurements in HfO2 or ZrO2."], "members": [{"member": "Hf0.5Zr0.5O2", "r²SCAN+rVV10": -3.9, "r²SCAN": -3.7, "PBEsol": -3.85, "LDA": -4.07, "HSE06": -3.65}, {"member": "HfO2", "r²SCAN+rVV10": -4.2, "r²SCAN": -3.68, "PBEsol": -4.5, "LDA": -4.53, "HSE06": -3.7}, {"member": "ZrO2", "r²SCAN+rVV10": -4.73, "r²SCAN": -4.16, "PBEsol": -4.8, "LDA": -5.73, "HSE06": -3.8}], "agreement": {"margin": 0.05, "all methods": {"on_each_member's_sign": {"agree": 3, "disagree": 0}, "on_each_pair's_order": {"agree": 2, "disagree": 0, "too_close_to_tell": 1}}, "r²SCAN against r²SCAN+rVV10": {"on_each_member's_sign": {"agree": 3, "disagree": 0}, "on_each_pair's_order": {"agree": 2, "disagree": 0, "too_close_to_tell": 1}, "mean_difference": 0.43, "mean_absolute_difference_as_percent_of_the_mean_size": 10.1, "mean_absolute_difference_in_changes_between_members_as_percent_of_their_mean_size": 44.6}, "PBEsol against r²SCAN+rVV10": {"on_each_member's_sign": {"agree": 3, "disagree": 0}, "on_each_pair's_order": {"agree": 3, "disagree": 0}, "mean_difference": -0.107, "mean_absolute_difference_as_percent_of_the_mean_size": 3.3, "mean_absolute_difference_in_changes_between_members_as_percent_of_their_mean_size": 42.2}, "LDA against r²SCAN+rVV10": {"on_each_member's_sign": {"agree": 3, "disagree": 0}, "on_each_pair's_order": {"agree": 3, "disagree": 0}, "mean_difference": -0.5, "mean_absolute_difference_as_percent_of_the_mean_size": 11.7, "mean_absolute_difference_in_changes_between_members_as_percent_of_their_mean_size": 100.0}, "HSE06 against r²SCAN+rVV10": {"on_each_member's_sign": {"agree": 3, "disagree": 0}, "on_each_pair's_order": {"agree": 2, "disagree": 0, "too_close_to_tell": 1}, "mean_difference": 0.56, "mean_absolute_difference_as_percent_of_the_mean_size": 13.1, "mean_absolute_difference_in_changes_between_members_as_percent_of_their_mean_size": 81.9}}}, {"quantity": "the tetragonal phase's mean static permittivity", "methods_and_checks": ["DFT, for one domain at 0 K, from structures that the learned potential PET-MAD proposed. Each functional has its own relaxations. Against measurements, the static permittivity of stress-free cells in r²SCAN+rVV10 had errors of −31 to +145% (8 values) in HfO2 and its alloys and −11 to +27% (6 values) in ZrO2 and its alloys."], "members": [{"member": "Hf0.5Zr0.5O2", "note": "In r²SCAN and HSE06 the tetragonal cell has distorted with the cell's own period, and only 47 to 73% of the Hf and Zr that could have eight bonds keep them. That can halve its permittivity.", "r²SCAN+rVV10": 45.0, "r²SCAN": 30.3, "PBEsol": 48.2, "LDA": 39.1, "HSE06": 43.8}, {"member": "HfO2", "note": "In r²SCAN and HSE06 the tetragonal cell has distorted with the cell's own period, and only 50% of the Hf and Zr that could have eight bonds keep them. That can halve its permittivity. The other methods are in a less distorted form. In r²SCAN+rVV10 the tetragonal cell would deform if it were wholly free, so its permittivity is only that of a held cell. The other methods weren't tested for that. The tetragonal phase's atoms moved further after its cell was relaxed, which leaves a stress of 0.7 GPa in r²SCAN.", "PBEsol": 75.6, "LDA": 45.5, "HSE06": 51.7}, {"member": "ZrO2", "r²SCAN+rVV10": 39.1, "r²SCAN": 42.4, "PBEsol": 41.8, "LDA": 35.7, "HSE06": 40.4}]}, {"quantity": "the monoclinic phase's mean static permittivity", "methods_and_checks": ["DFT, for one domain at 0 K, from structures that the learned potential PET-MAD proposed. Each functional has its own relaxations. Against measurements, the static permittivity of stress-free cells in r²SCAN+rVV10 had errors of −31 to +145% (8 values) in HfO2 and its alloys and −11 to +27% (6 values) in ZrO2 and its alloys."], "members": [{"member": "Hf0.5Zr0.5O2", "r²SCAN+rVV10": 18.1, "r²SCAN": 18.5, "PBEsol": 19.0, "LDA": 18.0, "HSE06": 17.9}, {"member": "HfO2", "r²SCAN+rVV10": 17.3, "r²SCAN": 17.7, "PBEsol": 18.1, "LDA": 17.3, "HSE06": 17.0}, {"member": "ZrO2", "r²SCAN+rVV10": 19.4, "r²SCAN": 20.1, "PBEsol": 20.3, "LDA": 19.1, "HSE06": 19.3}], "agreement": {"margin": 0.2, "all methods": {"on_each_member's_sign": {"agree": 3, "disagree": 0}, "on_each_pair's_order": {"agree": 3, "disagree": 0}}, "r²SCAN against r²SCAN+rVV10": {"on_each_member's_sign": {"agree": 3, "disagree": 0}, "on_each_pair's_order": {"agree": 3, "disagree": 0}, "mean_difference": 0.5, "mean_absolute_difference_as_percent_of_the_mean_size": 2.7, "mean_absolute_difference_in_changes_between_members_as_percent_of_their_mean_size": 14.3}, "PBEsol against r²SCAN+rVV10": {"on_each_member's_sign": {"agree": 3, "disagree": 0}, "on_each_pair's_order": {"agree": 3, "disagree": 0}, "mean_difference": 0.867, "mean_absolute_difference_as_percent_of_the_mean_size": 4.7, "mean_absolute_difference_in_changes_between_members_as_percent_of_their_mean_size": 4.8}, "LDA against r²SCAN+rVV10": {"on_each_member's_sign": {"agree": 3, "disagree": 0}, "on_each_pair's_order": {"agree": 3, "disagree": 0}, "mean_difference": -0.133, "mean_absolute_difference_as_percent_of_the_mean_size": 0.7, "mean_absolute_difference_in_changes_between_members_as_percent_of_their_mean_size": 14.3}, "HSE06 against r²SCAN+rVV10": {"on_each_member's_sign": {"agree": 3, "disagree": 0}, "on_each_pair's_order": {"agree": 3, "disagree": 0}, "mean_difference": -0.2, "mean_absolute_difference_as_percent_of_the_mean_size": 1.1, "mean_absolute_difference_in_changes_between_members_as_percent_of_their_mean_size": 9.5}}}]}